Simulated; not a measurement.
{"formula": "Ti3WN4", "space_group": "Pm-3m", "property": "shifts of the vibrations at Γ with pressure", "method": {"name": "harmonic modes at Γ, from force constants by perturbation theory in r²SCAN, in cells with 2% less and more volume, with the shape and atoms relaxed", "program": "The DFT code, with our own scripts for the modes and their slopes", "known_error": "In our only test on a metal, Sb, the slope was nearly twice the measured one, while in 14 insulators without moments, half of 62 measured slopes, all under 10 cm⁻¹ per GPa, were met within 0.4."}, "notes": ["A Grüneisen parameter is −d ln ν/d ln V, and a slope is that times the frequency over the bulk modulus, both at zero pressure and 0 K.", "A line whose frequency is imaginary or zero is given no shift.", "In our tests, two codes' Grüneisen parameters differed by up to 0.15 for lines above 170 cm⁻¹, and mostly by up to 0.4 for those from 90 to 150, and none under 90 was compared. For a line near 90 cm⁻¹ that pressure softens fast, they were −5.9 and −4.4.", "A negative frequency is an imaginary one.", "The k-points can move a metal's low modes far: in our tests a denser mesh raised one by half in one metal, and made a large imaginary one real in another.", "The values leave out spin–orbit coupling."], "caution": "Some of these results are doubtful; see the notes after them.", "values": {"highest_mode_slope_cm-1_per_GPa": null, "highest_mode_gruneisen_parameter": null, "least_gruneisen_parameter_of_modes_from_50_cm-1": null, "modes": [{"frequency_cm-1": -97, "symmetry": "T1u", "allowed_in": "infrared", "gruneisen_parameter": null, "slope_cm-1_per_GPa": null, "kinetic_energy_and_motion": "W 44%, Ti 43%"}, {"frequency_cm-1": 170, "symmetry": "T2u", "allowed_in": "neither Raman nor infrared", "gruneisen_parameter": null, "slope_cm-1_per_GPa": null, "kinetic_energy_and_motion": "Ti 89%"}, {"frequency_cm-1": 252, "symmetry": "T1u", "allowed_in": "infrared", "gruneisen_parameter": null, "slope_cm-1_per_GPa": null, "kinetic_energy_and_motion": "Ti 93%"}, {"frequency_cm-1": 457, "symmetry": "T1u", "allowed_in": "infrared", "gruneisen_parameter": null, "slope_cm-1_per_GPa": null, "kinetic_energy_and_motion": "N 83%; stretches Ti–N"}, {"frequency_cm-1": 495, "symmetry": "T2u", "allowed_in": "neither Raman nor infrared", "gruneisen_parameter": null, "slope_cm-1_per_GPa": null, "kinetic_energy_and_motion": "N 89%; stretches Ti–N"}, {"frequency_cm-1": 527, "symmetry": "T1u", "allowed_in": "infrared", "gruneisen_parameter": null, "slope_cm-1_per_GPa": null, "kinetic_energy_and_motion": "N 93%; stretches Ti–N"}, {"frequency_cm-1": 532, "symmetry": "T1u", "allowed_in": "infrared", "gruneisen_parameter": null, "slope_cm-1_per_GPa": null, "kinetic_energy_and_motion": "N 91%; stretches W–N and Ti–N"}], "bulk_modulus_GPa": 320}, "structure": {"cell": {"a": 4.253}, "sites": [["Ti", "3c", 0, 0.5, 0.5], ["W", "1a", 0, 0, 0], ["N", "1b", 0.5, 0.5, 0.5], ["N", "3d", 0.5, 0, 0]], "relaxed_in": "r²SCAN", "starting_structure": "an ordered model of a disordered alloy, made by putting other elements into a structure from the Materials Project or the Crystallography Open Database and relaxing it with the learned potential PET-OMat"}, "ground_state": {"method": "r²SCAN", "program": "dft", "energy_above_hull_meV_per_atom": 138, "magnetic_order": "none"}, "notes_on_the_results": {"notes": ["If it's really a metal, free electrons largely hide the infrared lines.", "An imaginary frequency means that in r²SCAN the crystal would distort along that vibration. Moving the atoms along the vibration at 97i cm⁻¹ would lower the space group to P4mm, R3m or Amm2, or further, depending on how its components are combined.", "No shift counts as a value, since the structure is unstable as calculated.", "Its harmonic spectrum, by frozen waves, has a mode of 97i cm⁻¹ at Γ, so the crystal may distort at 0 K, and all of this is for the undistorted structure."]}, "run_times": {"this_property": ["r²SCAN relaxation in a fixed cell, 3 runs (8 atoms, 1,024 k-points, 1 step): 6 to 7 s each on 4 vCPUs (AMD EPYC), summing to 20 s.", "r²SCAN DFPT Γ-point phonons with their ground state, 3 runs (8 atoms, 1,024 k-points): 1.7 to 1.8 min each on 16 vCPUs (AMD EPYC), summing to 5.4 min.", "Together these used 87 vCPU-minutes."]}}